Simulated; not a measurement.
{"material": "HfO2 with uncompensated vacancies on 4.69% of the O sites, stress-free", "series": ["HfO2 with n uncompensated anion vacancies, in a cell of 32 formula units, stress-free: the number n changes", "Fluorite oxides with 3 uncompensated anion vacancies, in a cell of 32 formula units, stress-free: the host changes"], "method": "Plane-wave PAW DFT in our DFT code, with static nuclei, in a neutral periodic cell of 32 formula units, Hf32O61. Structures were searched with the learned potential PET-MAD, which also proposed the steps, and relaxed on r²SCAN+rVV10's forces at the k-point (¼, ¼, ¼). Values in r²SCAN, PBEsol and LDA are each relaxed again in that functional, on its own lattice, and HSE06's are single points on the r²SCAN+rVV10 structures. Energies, gaps and charges are taken on four k-points that include Γ, after a search for lower electronic states, which also tries spin in the main method, and in the others if the gap is narrow. A gap is between the last filled and the first empty level there, a defect's included. The smooth cutoff is centred at 570 eV, or 510 eV in HSE06. The cell's edges are free and its angles held. The polar phase's long axis is a, its polar and spacer layers alternate along b, and its polar axis is c. Space groups are those of the pure oxides. The starting state was tested for a plateau by relaxing its atoms further, towards 0.001 eV/Å, and then its cell if they moved, and any fall of over 0.5 meV per formula unit was kept. The reversed states and any minimum on a route weren't tested so. Coordinations are Hoppe's effective ones, with their weighted bond lengths. The dopants' and vacancies' sites aren't searched again in the reversed state, so it can differ in energy. Uniform reversal is a climbing elastic band on which the rows of anions along c are held in step, as is the ions' net shift along a and b. The atoms are otherwise free. A barrier is its top over the starting state. That top wasn't tested for a second unstable direction, so a lower way may lie beside it. The polarisation is half the charge that a reversal moves along c, by Berry phases. Those phases, and the images' and the reversed state's energies, are at (¼, ¼, ¼). The steepest slope is the field along c at which the band's own path would run downhill throughout. Nothing is relaxed in a field, so it only estimates the intrinsic coercive field. Real films switch by nuclei and moving walls, at lower fields. The free path holds no atoms, and its barrier depends on the cell's size. It was searched with PET-MAD, on which its way between the saddles rests. The other methods have only the saddle that is highest in the main one. PET-MAD would relax an uncompensated vacancy as a charged one, so it searched with those filled, and DFT refined the summits with them empty. So a path that begins at such a vacancy wasn't looked for.", "known_errors": ["The checks against measurements give mean differences, for r²SCAN+rVV10 unless another method is named. Our marks were set beforehand. A value's is in brackets, and changes between compositions or stresses have to be within 50% of their size, with 80% going the right way.", "The polarisation by the tetragonal route, against spontaneous ones inferred from Y-doped HfO2 films: 12% off on 3 values (mark 20%). This met our marks.", "That polarisation, against √3 times the remanent one of (111) HfO2 films with Ce, Y or Zr: 2.1 times as large on 5 values (mark 20%); the changes are 46% off; 2 of 2 go the right way. This missed our marks. A remanent value counts only the part of a film that is polar and switches.", "The steepest slope of a uniform reversal's energy against its polarisation, on the route where it's least, against the coercive fields along c of (111) HfO2 films with Ce, Y or Zr: 7.7 times as large on 5 values (mark 50%). This missed our marks. Films switch by nuclei and moving walls.", "Barriers have no measured values. Other dopants weren't checked, nor the effects of vacancies or strain.", "VASP's r²SCAN+rVV10 differs by 4% on 22 barriers (of 74 meV per formula unit on average).", "In undoped crystals, on 24 barriers (of 106 meV per formula unit on average), the differences from the RPA are 5% for r²SCAN+rVV10, 7% for r²SCAN, 5% for PBEsol, 9% for LDA and 12% for HSE06.", "The free path is searched twice, the second time harder, and the lower sound one is kept. ", "Our DFT code warns that the Berry phases' mesh is coarse, but 2×2×4 k-points changed 15 polarisations by 0.3% at most.", "Another quasi-random arrangement of the dopants changed 48 uniform barriers by 11% on average, and 37 meV per formula unit at most."], "doubts": ["Some of these results are doubtful; see the notes after them."], "starting_state": {"r²SCAN+rVV10": {"a_b_c_A": [5.231, 5.013, 5.014], "volume_per_cation_site_A3": 32.87, "by_element": {"Hf": {"coordination": 6.4, "bond_A": 2.127, "bader_charge_e": 2.61}, "O": {"coordination": 3.4, "bond_A": 2.126, "bader_charge_e": -1.37}}, "mean_anion_shifts_from_fluorite_A": {"tetragonal_along_a": 0.365, "polar_along_c": 0.31, "antipolar_along_c": 0.308}}, "gap_eV": {"r²SCAN+rVV10": 1.26, "HSE06": 1.79}}, "uniform_reversal": {"by the tetragonal structure": {"motion": "The threefold oxygens go back through their fluorite sites, and the same layers end polar.", "barrier_meV_per_formula_unit": {"r²SCAN+rVV10": 78.7, "r²SCAN": 77.4, "PBEsol": 74.8, "LDA": 73.7, "HSE06": 72.3}, "polarisation_uC_per_cm2": {"r²SCAN+rVV10": 56.0, "r²SCAN": 53.9, "PBEsol": 56.5, "LDA": 59.2}, "steepest_slope_as_a_field_there_and_back_MV_per_cm": {"r²SCAN+rVV10": [19.1, 19.1], "r²SCAN": [18.7, 18.5], "PBEsol": [19.4, 18.0], "LDA": [19.1, 19.0]}, "reversed_state's_energy_meV_per_formula_unit": {"r²SCAN+rVV10": 0.0, "r²SCAN": 0.0, "PBEsol": 0.0, "LDA": 0.0}, "r²SCAN+rVV10": {"tetragonal_minimum": "yes", "anions'_mean_travel_against_the_cations_A": 0.621, "effective_charge_of_an_anion_over_that_travel_e": -1.94, "images": {"charge_switched_uC_per_cm2": [0.0, 7.2, 14.0, 20.6, 27.2, 34.2, 56.1, 77.9, 84.7, 91.4, 98.0, 104.8, 111.9], "energy_meV_per_formula_unit": [0.0, 10.0, 34.0, 58.6, 74.1, 78.8, 71.3, 78.7, 74.0, 58.3, 33.7, 9.9, 0.0], "largest_force_left_eV_per_A": 0.07}}, "top": {"r²SCAN+rVV10": {"a_b_c_A": [5.191, 5.037, 5.041], "volume_per_cation_site_A3": 32.96, "by_element": {"Hf": {"coordination": 6.1, "bond_A": 2.125, "bader_charge_e": 2.62}, "O": {"coordination": 3.2, "bond_A": 2.125, "bader_charge_e": -1.37}}, "mean_anion_shifts_from_fluorite_A": {"tetragonal_along_a": 0.29, "polar_along_c": 0.109, "antipolar_along_c": 0.069}}, "gap_eV": {"r²SCAN+rVV10": 1.45, "HSE06": 1.96}}}, "with the layers changing roles": {"motion": "The spacer layers turn polar as the polar ones turn into spacers. Halfway is the Pbcn structure, or the tetragonal one where the antipolar shift vanishes.", "barrier_meV_per_formula_unit": {"r²SCAN+rVV10": 79.4, "r²SCAN": 78.2, "PBEsol": 75.5, "LDA": 74.4, "HSE06": 73.1}, "polarisation_uC_per_cm2": {"r²SCAN+rVV10": 54.9, "r²SCAN": 52.8, "PBEsol": 55.6, "LDA": 58.4}, "steepest_slope_as_a_field_there_and_back_MV_per_cm": {"r²SCAN+rVV10": [18.7, 12.8], "r²SCAN": [18.5, 12.4], "PBEsol": [18.3, 12.4], "LDA": [19.2, 12.9]}, "reversed_state's_energy_meV_per_formula_unit": {"r²SCAN+rVV10": 21.8, "r²SCAN": 21.8, "PBEsol": 19.1, "LDA": 17.2}, "antipolar_shift_near_halfway_A": {"r²SCAN+rVV10": 0.0, "r²SCAN": 0.0, "PBEsol": 0.0, "LDA": 0.0}, "r²SCAN+rVV10": {"anions'_mean_travel_against_the_cations_A": 0.579, "effective_charge_of_an_anion_over_that_travel_e": -2.04, "images": {"charge_switched_uC_per_cm2": [0.0, -0.5, 0.7, 0.0, 1.6, 4.8, 9.3, 16.1, 34.5, 53.1, 75.9, 93.8, 109.7], "energy_meV_per_formula_unit": [0.0, 0.1, 0.2, 0.1, 0.5, 4.4, 16.4, 41.5, 79.5, 72.5, 78.1, 51.6, 21.8], "largest_force_left_eV_per_A": 0.07}}, "top": {"r²SCAN+rVV10": {"a_b_c_A": [5.189, 5.038, 5.041], "volume_per_cation_site_A3": 32.95, "by_element": {"Hf": {"coordination": 6.1, "bond_A": 2.125, "bader_charge_e": 2.62}, "O": {"coordination": 3.2, "bond_A": 2.125, "bader_charge_e": -1.37}}, "mean_anion_shifts_from_fluorite_A": {"tetragonal_along_a": 0.288, "polar_along_c": 0.107, "antipolar_along_c": 0.066}}, "gap_eV": {"r²SCAN+rVV10": 1.46, "HSE06": 1.96}}}, "across the cation planes": {"motion": "The threefold oxygens go on through a plane of cations, by the Pbcm structure. That moves charge the opposite way to the other two routes.", "barrier_meV_per_formula_unit": {"r²SCAN+rVV10": 131.8, "r²SCAN": 149.8, "PBEsol": 130.9, "LDA": 118.1, "HSE06": 168.4}, "polarisation_uC_per_cm2": {"r²SCAN+rVV10": 66.2, "r²SCAN": 67.6, "PBEsol": 65.7, "LDA": 65.1}, "steepest_slope_as_a_field_there_and_back_MV_per_cm": {"r²SCAN+rVV10": [15.0, 15.0], "r²SCAN": [16.2, 16.3], "PBEsol": [15.1, 15.1], "LDA": [14.4, 14.4]}, "reversed_state's_energy_meV_per_formula_unit": {"r²SCAN+rVV10": 0.1, "r²SCAN": 0.1, "PBEsol": 0.1, "LDA": 0.2}, "r²SCAN+rVV10": {"anions'_mean_travel_against_the_cations_A": 0.694, "effective_charge_of_an_anion_over_that_travel_e": -2.05, "images": {"charge_switched_uC_per_cm2": [0.0, 7.7, 18.3, 32.2, 48.5, 66.3, 84.0, 100.3, 114.2, 124.8, 132.4], "energy_meV_per_formula_unit": [0.0, 9.0, 37.8, 79.4, 116.7, 131.7, 116.8, 79.5, 37.7, 9.0, 0.1], "largest_force_left_eV_per_A": 0.07}}, "top": {"r²SCAN+rVV10": {"a_b_c_A": [5.267, 4.997, 4.819], "volume_per_cation_site_A3": 31.71, "by_element": {"Hf": {"coordination": 6.0, "bond_A": 2.119, "bader_charge_e": 2.6}, "O": {"coordination": 3.1, "bond_A": 2.11, "bader_charge_e": -1.36}}, "mean_anion_shifts_from_fluorite_A": {"tetragonal_along_a": 0.397, "polar_along_c": 0.633, "antipolar_along_c": 0.633}}, "gap_eV": {"r²SCAN+rVV10": 1.69, "HSE06": 2.22}}}}, "easiest_uniform_route": {"r²SCAN+rVV10": "by the tetragonal structure or with the layers changing roles (within 2 meV)", "r²SCAN": "by the tetragonal structure or with the layers changing roles (within 2 meV)", "LDA": "by the tetragonal structure or with the layers changing roles (within 2 meV)", "HSE06": "by the tetragonal structure or with the layers changing roles (within 2 meV)"}, "lowest_free_path_found": {"search": "PET-MAD relaxed 14 paths, towards 3 reversed states. The one that was kept, by its r²SCAN+rVV10 top, began as the route across the cation planes, taken by single rows of oxygen. It has 6 high summits in PET-MAD, of which r²SCAN+rVV10 refined 4.", "barrier_meV_per_formula_unit": {"r²SCAN+rVV10": 56.0, "HSE06": 66.8}, "PET-MAD": {"deepest_well_on_the_way_under_both_polar_states_meV_per_formula_unit": 13}, "r²SCAN+rVV10": {"barrier_eV_per_cell": 1.79, "barrier_over_the_lowest_uniform_one": 0.71, "rows_of_oxygen_at_the_top": {"under a fifth of the way": 0, "on their way": 3, "over four fifths of the way": 5}}, "top": {"r²SCAN+rVV10": {"a_b_c_A": [5.232, 4.991, 4.987], "volume_per_cation_site_A3": 32.55, "by_element": {"Hf": {"coordination": 6.3, "bond_A": 2.125, "bader_charge_e": 2.6}, "O": {"coordination": 3.3, "bond_A": 2.122, "bader_charge_e": -1.37}}, "mean_anion_shifts_from_fluorite_A": {"tetragonal_along_a": 0.342, "polar_along_c": 0.837, "antipolar_along_c": 0.838}}, "gap_eV": {"r²SCAN+rVV10": 1.45, "HSE06": 1.98}}}, "changes": {"from": "HfO2, stress-free", "the barrier to uniform reversal by the tetragonal structure, in meV per formula unit": {"r²SCAN+rVV10": -6.9, "r²SCAN": -7.2, "PBEsol": -5.0, "LDA": -5.2, "HSE06": -7.9, "methods_agree_on_the_sign": "yes"}, "the barrier to uniform reversal with the layers changing roles, in meV per formula unit": "Not compared, as the two cases' bands pass by different structures halfway.", "the barrier to uniform reversal across the cation planes, in meV per formula unit": {"r²SCAN+rVV10": -35.9, "r²SCAN": -32.2, "PBEsol": -39.6, "LDA": -48.1, "HSE06": -31.7, "methods_agree_on_the_sign": "yes"}, "the barrier on the lowest free path found, in meV per formula unit": {"r²SCAN+rVV10": -4.9, "methods_agree_on_the_sign": "yes among these, but there is no value in r²SCAN, PBEsol and LDA"}, "the polarisation that reverses by the tetragonal structure, in μC/cm²": {"r²SCAN+rVV10": 2.1, "r²SCAN": 1.7, "PBEsol": 2.1, "LDA": 2.3, "methods_agree_on_the_sign": "yes"}, "the polarisation that reverses across the cation planes, in μC/cm²": {"r²SCAN+rVV10": -2.0, "r²SCAN": -1.7, "PBEsol": -2.0, "LDA": -2.3, "methods_agree_on_the_sign": "yes"}}, "r²SCAN+rVV10_structure_at_the_top_by_the_tetragonal_structure": {"cell_A": [[10.381, 0.0, 0.0], [0.0, 10.075, 0.0], [0.0, 0.0, 10.083]], "fractional_positions": {"Hf": "0.0012 0.0008 0.0126; 0.0075 0.0016 0.5130; 0.9957 0.2507 0.2660; 0.9941 0.2504 0.7649; 0.0041 0.5012 0.0115; 0.0064 0.5037 0.5149; 0.9963 0.7482 0.2647; 0.9947 0.7483 0.7632; 0.2418 0.0051 0.2589; 0.2467 0.9984 0.7635; 0.2490 0.2481 0.0160; 0.2591 0.2461 0.5112; 0.2466 0.5026 0.2640; 0.2463 0.5005 0.7627; 0.2564 0.7482 0.0105; 0.2584 0.7463 0.5124; 0.4966 0.0034 0.0180; 0.5107 0.0027 0.5091; 0.4896 0.2422 0.2570; 0.4945 0.2476 0.7655; 0.5047 0.4982 0.0136; 0.5090 0.5016 0.5128; 0.4983 0.7488 0.2632; 0.4971 0.7479 0.7634; 0.7432 0.0100 0.2555; 0.7451 0.9994 0.7655; 0.7482 0.2454 0.0195; 0.7577 0.2465 0.5135; 0.7478 0.5022 0.2650; 0.7448 0.4999 0.7657; 0.7535 0.7487 0.0133; 0.7558 0.7498 0.5125", "O": "0.1051 0.1279 0.3837; 0.1502 0.1314 0.6413; 0.0984 0.1384 0.9018; 0.0970 0.3758 0.1471; 0.1581 0.3821 0.4018; 0.0919 0.3858 0.6543; 0.1539 0.3885 0.9026; 0.1490 0.6331 0.1433; 0.1054 0.6296 0.3909; 0.1486 0.6321 0.6419; 0.1019 0.6351 0.8940; 0.0907 0.8943 0.1603; 0.1613 0.8849 0.4076; 0.0917 0.8878 0.6585; 0.1535 0.8874 0.9071; 0.3562 0.1160 0.3850; 0.4000 0.1146 0.6418; 0.3481 0.1151 0.8997; 0.3452 0.3634 0.1555; 0.4102 0.3612 0.4081; 0.3405 0.3592 0.6572; 0.4036 0.3641 0.9047; 0.3983 0.6211 0.1419; 0.3554 0.6149 0.3915; 0.3997 0.6151 0.6430; 0.3519 0.6161 0.8934; 0.3462 0.8760 0.1479; 0.4130 0.8597 0.4080; 0.3412 0.8606 0.6565; 0.4029 0.8636 0.9013; 0.6064 0.1354 0.3841; 0.6487 0.1311 0.6422; 0.5984 0.1327 0.9006; 0.5967 0.3741 0.1521; 0.6635 0.3925 0.4121; 0.5903 0.3856 0.6588; 0.6543 0.3838 0.9057; 0.6476 0.6293 0.1425; 0.6045 0.6357 0.3920; 0.6501 0.6311 0.6423; 0.6009 0.6289 0.8930; 0.5944 0.8892 0.1548; 0.6626 0.8906 0.4036; 0.5925 0.8843 0.6514; 0.6520 0.8810 0.9013; 0.8991 0.1211 0.1427; 0.8548 0.1165 0.3918; 0.8999 0.1184 0.6424; 0.8477 0.1190 0.8936; 0.8443 0.3660 0.1552; 0.9095 0.3644 0.4067; 0.8418 0.3636 0.6554; 0.9034 0.3674 0.9032; 0.8991 0.6190 0.1426; 0.8546 0.6178 0.3918; 0.8989 0.6178 0.6426; 0.8515 0.6192 0.8930; 0.8430 0.8669 0.1535; 0.9134 0.8588 0.4106; 0.8419 0.8647 0.6555; 0.9026 0.8659 0.9020"}}, "notes_on_the_results": {"doubts": ["r²SCAN+rVV10 found no saddle near the free path's top, which was only relaxed across PET-MAD's path, and wasn't relaxed in other functionals."]}, "run_times": ["tighter r²SCAN+rVV10 relaxations of the phases in our DFT code, 5 runs (93 atoms): 70 to 143 s each on 8 vCPUs (AMD EPYC, Intel Xeon).", "one route's r²SCAN+rVV10 relaxations and elastic bands in our DFT code, with starts and steps from PET-MAD, 3 runs (93 atoms): 1,529 to 3,800 s each on 4 vCPUs (AMD EPYC).", "a search for paths with PET-MAD, and its r²SCAN+rVV10 saddles in our DFT code (93 atoms): 3,027 s on 8 vCPUs (AMD EPYC).", "a search for paths with PET-MAD, and its r²SCAN+rVV10 saddles in our DFT code (93 atoms): 1,998 s on 16 vCPUs (AMD EPYC).", "r²SCAN+rVV10 single points in our DFT code, with a search for lower electronic states and Bader charges (93 atoms): 2,448 s on 8 vCPUs (AMD EPYC).", "the phases, bands and saddle relaxed again in r²SCAN, in our DFT code, with steps from PET-MAD (93 atoms): 1,972 s on 8 vCPUs (AMD EPYC).", "tighter r²SCAN relaxations of the phases in our DFT code (93 atoms): 406 s on 8 vCPUs (AMD EPYC).", "r²SCAN single points in our DFT code, with a search for lower electronic states (93 atoms): 364 s on 16 vCPUs (AMD EPYC).", "the phases, bands and saddle relaxed again in PBEsol, in our DFT code, with steps from PET-MAD (93 atoms): 1,855 s on 4 vCPUs (AMD EPYC).", "tighter PBEsol relaxations of the phases in our DFT code (93 atoms): 202 s on 8 vCPUs (AMD EPYC).", "PBEsol single points in our DFT code, with a search for lower electronic states (93 atoms): 135 s on 8 vCPUs (AMD EPYC).", "the phases, bands and saddle relaxed again in LDA, in our DFT code, with steps from PET-MAD (93 atoms): 1,360 s on 8 vCPUs (AMD EPYC).", "tighter LDA relaxations of the phases in our DFT code (93 atoms): 220 s on 8 vCPUs (Intel Xeon).", "LDA single points in our DFT code, with a search for lower electronic states (93 atoms): 71 s on 16 vCPUs (AMD EPYC).", "HSE06 single points in our DFT code, with a search for lower electronic states (93 atoms): 295 s on one H200.", "r²SCAN+rVV10 single points in our DFT code, with a search for lower electronic states and Berry phases (93 atoms): 1,557 s on 8 vCPUs (AMD EPYC).", "r²SCAN single points in our DFT code, with a search for lower electronic states and Berry phases (93 atoms): 858 s on 16 vCPUs (AMD EPYC).", "PBEsol single points in our DFT code, with a search for lower electronic states and Berry phases (93 atoms): 281 s on 16 vCPUs (AMD EPYC).", "LDA single points in our DFT code, with a search for lower electronic states and Berry phases (93 atoms): 248 s on 16 vCPUs (AMD EPYC)."]}